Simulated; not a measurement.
{"material": "amorphous La₆₆Si₁₉Zr₁₅ oxide", "nominal_atomic_percent": {"La": 24.72, "O": 62.55, "Si": 7.12, "Zr": 5.62}, "how_its_cells_were_made": "The learned potential PET-MAD-S 1.6 cooled 6 melts of about 98 atoms (starting temperature 3400 to 4100 K) at 80 to 230 K/ps, with its pressure corrected to DFT's, to 45% of their starting temperature, and then to 300 K in a few ps. VASP, in r²SCAN+rVV10 without spin, then relaxed each glass's atoms and volume at 0 K. Springs kept the hot anions from pairing. So fast a quench leaves more disorder than a real glass has, and the composition may really crystallise or unmix.", "cell": "Number 2 of 6. One cell's values scatter about the glass's.", "atoms_in_the_cell": {"La": 24, "O": 60, "Si": 7, "Zr": 5}, "structure": {"method": "A learned potential's quench, last relaxed in r²SCAN+rVV10 by our DFT code.", "cubic_cell_side_angstrom": 11.446, "positions_angstrom": {"La": [[4.52, 9.06, 5.43], [0.08, 7.5, 5.55], [0.74, 2.3, 9.26], [6.29, 1.67, 0.65], [6.41, 10.51, 9.33], [10.85, 8.92, 2.09], [0.09, 4.75, 2.75], [7.84, 5.03, 0.28], [8.21, 6.2, 3.65], [5.37, 3.49, 8.44], [2.79, 5.19, 6.28], [5.13, 7.29, 8.9], [8.29, 9.62, 5.16], [5.71, 3.07, 4.45], [3.85, 4.21, 1.58], [2.45, 1.51, 6.2], [3.31, 9.6, 0.66], [10.54, 4.04, 6.26], [2.17, 6.34, 10.59], [8.78, 7.09, 7.95], [10.28, 10.81, 8.03], [10.33, 1.07, 3.7], [2.58, 10.18, 8.48], [7.12, 9.59, 1.86]], "O": [[9.6, 6.11, 5.54], [3.96, 0.07, 4.31], [3.17, 8.28, 9.85], [6.31, 9.56, 4.04], [6.22, 1.14, 3.15], [3.25, 1.54, 8.72], [1.21, 3.2, 7.12], [9.25, 10.96, 2.19], [3.66, 5.23, 3.7], [8.62, 0.59, 5.18], [6.79, 1.45, 9.28], [6.52, 5.16, 5.01], [4.33, 0.03, 10.58], [8.9, 8.36, 3.21], [2.42, 10.31, 6.04], [6.7, 5.63, 7.63], [7.2, 7.56, 5.88], [11.15, 5.99, 8.0], [5.6, 8.66, 11.38], [0.78, 0.45, 7.74], [4.17, 7.37, 1.66], [10.13, 3.73, 8.84], [10.15, 3.26, 4.11], [6.86, 7.02, 1.55], [0.56, 7.19, 3.18], [4.1, 3.21, 6.14], [4.77, 6.78, 6.37], [4.6, 2.72, 10.72], [5.02, 10.79, 1.8], [2.26, 1.78, 11.17], [10.13, 0.99, 9.84], [9.11, 1.81, 7.43], [7.3, 8.38, 9.0], [0.26, 9.12, 9.03], [2.1, 5.8, 1.42], [1.65, 10.8, 2.0], [0.56, 4.7, 10.24], [2.43, 7.36, 5.26], [10.47, 10.03, 11.25], [3.66, 5.31, 8.67], [3.88, 1.64, 2.17], [11.1, 1.42, 1.37], [9.55, 5.99, 10.11], [11.36, 9.87, 4.25], [7.68, 11.05, 7.29], [9.84, 8.87, 6.78], [1.59, 10.63, 10.63], [7.34, 4.01, 9.69], [3.03, 8.99, 3.3], [0.75, 5.15, 5.07], [8.54, 2.31, 0.11], [1.27, 1.03, 4.05], [5.24, 5.98, 11.14], [0.9, 8.27, 0.15], [7.63, 11.14, 0.01], [1.75, 3.25, 2.25], [9.43, 5.39, 1.9], [6.22, 3.77, 1.83], [6.68, 2.1, 6.38], [4.75, 9.54, 7.8]], "Si": [[6.28, 6.24, 6.19], [4.75, 0.45, 2.96], [10.73, 5.18, 9.36], [0.43, 9.48, 10.6], [5.47, 7.22, 0.71], [7.91, 1.08, 6.58], [3.63, 1.47, 10.31]], "Zr": [[1.67, 1.4, 1.7], [2.66, 6.94, 3.18], [8.52, 2.42, 9.44], [9.56, 0.43, 0.35], [1.83, 10.46, 4.08]]}}, "density": {"method": "The volume that VASP's r²SCAN+rVV10 gave after the learned potential's quench.", "known_error": "It was 4% from the measured density (root mean square) in 45 oxide glasses and dense films.", "g_per_cm3": 5.48}, "thermal_conductivity": {"method": "Calculated by the harmonic theory of Allen and Feldman, in r²SCAN+rVV10 without spin, by our plane-wave PAW DFT code. That relaxed the cell's atoms again at its volume, to 0.003 eV/Å, and found its force constants by perturbation theory, at 500 eV and Γ. They were interpolated to 4×4×4 wavevectors, with the long-ranged forces of the Born charges. A mode's diffusivity sums its couplings to the others by the heat flux, and we gave that sum's delta function a Gaussian's standard deviation of 0.96 meV, which is four spacings of the lower half of the modes. The modes have Bose–Einstein statistics, and the structure is frozen at every temperature. Anharmonicity, the long free paths of sound waves, any electrons' heat and a film's interfaces are left out.", "known_error": "It usually reads low, and it failed its check on films. For about 55 bulk oxide glasses at room temperature, it gave a median 0.8 of the measured value, and 0.65 to 1.1 for eight in ten. About a quarter of those were measured as diffusivities, which we multiplied by our own heat capacities. For 19 oxide and nitride films the median was 0.8 too, but that range was 0.5 to 1.6, and it predicted the changes between one laboratory's films no better than assuming none. In–Zn and In–Ga–Zn oxides read 0.45 to 0.75, and no oxide of Hf or Zr could be checked. Other temperatures are nearly unchecked, and the cold values can be much lower still, as Si₃N₄'s was at 100 K.", "at_300_k_w_per_m_k": 0.677, "along_x_y_and_z_at_300_k_w_per_m_k": [0.7, 0.691, 0.64], "by_temperature_w_per_m_k": {"100 K": 0.382, "150 K": 0.504, "200 K": 0.585, "250 K": 0.64, "300 K": 0.677, "400 K": 0.722, "500 K": 0.746, "600 K": 0.76}}, "dielectric_response": {"method": "Perturbation theory in r²SCAN+rVV10 by our DFT code, on a shifted 2×2×2 mesh, with the ions' part from the harmonic modes at Γ. One soft mode can dominate that part in a cell.", "known_error": "These weren't themselves checked against measurements. In 356 oxide cells both constants were a median 2% above those of a method in VASP, whose static constant erred by about 25% against measured oxides. That one was 1.6 to 1.8 times too high for five of nine films with much La or Zr, and only 0.4 to 0.6 of the four highest measured constants, those of Nb₂O₅, SrTa₂O₆, LaLuO₃ and a bismuth borate.", "electronic_dielectric_constant": 3.85, "static_dielectric_constant": 20.7, "mean_born_charges_e": {"La": 4.06, "O": -2.39, "Si": 3.09, "Zr": 4.81}}, "notes_on_the_results": {"remarks": ["1 of the 6 melts showed Bragg peaks at first, and ended amorphous only when cooled again, faster."]}, "run_times": ["r²SCAN+rVV10 relaxation, perturbation theory with a field and Allen–Feldman sums in our DFT code (96 atoms): 557 s on 16 vCPUs (AMD EPYC)."]}